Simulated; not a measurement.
{"property": "capture of carriers at a defect's level", "host": "α-quartz SiO₂", "formula": "SiO2", "space_group": "P3_221", "defect": "B on a site of Si next to C on a site of O", "symbol": "B_Si–C_O", "level": "(+2/+1)", "method": "Every value is calculated by DFT, and not measured, in our plane-wave PAW DFT code. Each is under its method's name: the screened hybrid HSE06; DD-r²SCAN, which is r²SCAN with a share of 1/ε∞ = 0.417 of unscreened exact exchange; the middle-range hybrid HISS; or plain r²SCAN, whose gap is too narrow. The cell has 144 sites, on r²SCAN's lattice, with one mean-value k-point and smooth cutoffs centred on 510 eV (HSE06 and HISS) and 540 eV (DD-r²SCAN and r²SCAN). Each charge's start came from a search of many sites, shapes and spins in r²SCAN and HSE06, on an earlier build. HSE06 relaxed those starts. To find two states that a downhill path joins, one charge's structure is then given the other charge and relaxed. Each method relaxed both states at those spins, and followed each along the line through the minima, with closed shells kept unpolarised. Lower electronic states were searched for at both minima's structures, and not at the other points. The points take a looser SCF tolerance than the default, which moved a test's energy by under 0.2 meV. Where the carrier leaves its orbital on the defect, the difference of the two curves is extended as a straight line. Levels have Kumagai and Oba's correction (Phys. Rev. B 89, 195205), and count from that method's own band edges. The ions beyond the cell are added, as a second vibration that a point charge displaces, to the relaxation energies, Huang–Rhys factors, light, barriers and cross-sections. Cross-sections follow Alkauskas, Yan and Van de Walle (Phys. Rev. B 90, 075202), on each method's anharmonic curves. All take HSE06's electron–phonon coupling with the bands within 26 meV of the edge, uncorrected for the cell's charge, and a point charge's Sommerfeld factor at HSE06's harmonic mean mass. That analysis is by our own code. There is no spin–orbit coupling, dispersion term, vibrational entropy or narrowing of the gap by vibrations.", "lab_check": {"result": "This kind missed most of the marks that were set before it was compared with measurements. Only its levels passed. The figures are HSE06's, mostly for Si, Ge and GaN, and no gate oxide or silicon nitride was checked.", "levels": "Passed in HSE06 and DD-r²SCAN, and missed in the other two. 55 of 57 were found, and missed by 0.13 eV on average (10% of the gap), and by up to 0.67. DD-r²SCAN's missed by 0.13, HISS's by 0.18 and r²SCAN's by 0.28. Differences within a host missed by 0.14 eV, which is 90% of their mean size, though those over 0.2 eV had the right sign in 93% of pairs. The only three in oxides (Ga₂O₃ and ZnO) were all about 0.4 eV too shallow (34 to 71% of their depth). HSE06's gaps of GaN and AlN are 8% too narrow, and the other hybrids' 5 to 16% too wide. Oxides' gaps may be further off.", "relaxation_energies": "Missed. 20 were too large by 0.17 eV on average (53% of the measured mean), as an offset and not a factor, and the other hybrids' were larger still. In GaN about 0.07 eV of that comes from how the measured ones are defined. Changes within a host were good to 28%, and those over 0.1 eV had the right sign in 96% of pairs. Ten phonon energies were 37% too low, largely as they leave out the ions beyond the cell.", "light": "Missed. All 16 energies were too low, by 0.45 eV on average (17%; DD-r²SCAN's missed by 12% and HISS's by 11%) and by up to 1.3 in ZnO, though changes over 0.2 eV within a host all had the right sign. Ten widths in GaN were within 11% on average, but their order was unreliable.", "cross_sections": "Missed badly. 30 of 44 got a value. The 16 that release under three times their relaxation energy were off by a median factor of 10, and by up to 10⁵. The other 14 were off by a median factor of about 6,000, and by up to 10¹⁰ or more, nearly all too low, as were all 7 at attractive centres.", "barriers": "Missed. The cross-sections' own had a value for only 11, which missed by 0.02 eV on average, or as much as their size. Of the 16 classical barriers on the curves, 8 were under 0.1 eV, and the rest were 0.12 to 2.3 eV. So a high barrier or a small cross-section here doesn't show that the real capture is slow."}, "known_error": "A random sample, of 69 levels of 25 defects, was repeated in HSE06 in a cell about twice as large, at one k-point. In gaps over 2 eV the levels moved by 0.3% of the gap on average, the relaxation energies by 1.5% of their mean and the barriers by 5% of theirs. In narrower gaps those were 1.3%, 7% and 27%, the last mostly in a few cases. Cross-sections typically moved under twofold, but at worst by over 10⁵ (in Ge). By the later, fuller set of those repeats, about one in nine distances between the minima, and one in seven Huang–Rhys factors, moved by 10% or more. Searching 26 crossings in all coordinates changed their barriers by about 20% of their mean, and lowered 5 by over 0.1 eV. In a small cell, VASP's HSE06 repeated 172 sums of the two relaxation energies to 0.3% of their mean in the wider gaps, and to 0.5% in the narrower. In one more it ended in another electronic state, and was 55% higher. A barrier that rests on an extended curve is rough. Searching 61 defects again, with three times the random moves, found a lower state at 7 of their 183 stable charges (4%).", "definitions": "Q is the mass-weighted distance along the straight line from the higher charge's minimum (x = 0) to the lower's (x = 1). A charge's relaxation energy is its energy at the other's structure above its own minimum. Its phonon energy is from the cell's curvature along Q about that minimum, and its Huang–Rhys factor counts the phonons in its relaxation. A barrier on the curves is the least classical energy at which the two states meet, with the carrier at its band's edge. Tunnelling or a crossing off the line can make a real activation energy far lower, and a repulsive centre's field adds to it. Marcus's is (released − λ)²/4λ, for the mean relaxation energy λ, where the two are within twofold. A capture is inverted if it releases more than the final charge's relaxation energy. Light's energies are vertical ones, between the level and that band's edge. They're given where they lie in the gap and both charges keep the carrier on the defect, and don't show that it glows. A width is at half height, for a Gaussian. It takes one vibration along the line for all those in the cell, and so is narrower than they would give wherever soft and stiff ones both take part. A cross-section is for direct capture by many phonons alone, into one final structure, and is the coefficient over √(3kT/m), with the density-of-states mass. It leaves out capture through excited or hydrogen-like states, other vibrations, Auger capture and light, so a real one can be far larger. The carrier is taken to be in its band, though many oxides trap holes by themselves. A host's atom between the sites, with an empty site beside it, has sometimes just swung aside by about 1 Å, with its bonds whole. A small v is a vacancy.", "notes_with_values_in_HSE06_unless_they_name_another_method": ["Some of these results are doubtful; see the notes after them."], "band_gap_eV": {"HSE06": 7.82, "DD-r²SCAN": 10.58, "HISS": 8.97, "r²SCAN": 6.61}, "level_above_valence_band_eV": {"HSE06": 0.21, "DD-r²SCAN": 1.78, "HISS": 0.72, "r²SCAN": -0.46}, "distance_between_the_minima_u½Å": {"HSE06": 2.66, "DD-r²SCAN": 3.12, "HISS": 2.83, "r²SCAN": 2.45}, "longest_move_of_an_atom_Å": {"HSE06": 0.21, "DD-r²SCAN": 0.28, "HISS": 0.23, "r²SCAN": 0.19}, "part_of_each_relaxation_energy_from_ions_beyond_the_cell_eV": 0.33, "states": [{"charge": 2, "net_spin_μB": 1, "structure_in_HSE06": "One C lies between the sites, with 1 O at 1.19 Å, 1 B at 1.74 Å and 1 Si at 2.20 Å. One B lies 0.67 Å from a 4-fold site of Si, with 2 O at 1.30 Å and 1 C at 1.74 Å. A 2-fold site of O is empty, 1.30 Å from the C and 1.93 Å from the B. Those two atoms are 1.74 Å apart.", "relaxation_is_a_rough_one_from_an_extended_curve_in": "HSE06 and r²SCAN", "relaxation_energy_eV": {"HSE06": 1.44, "DD-r²SCAN": 1.83, "HISS": 1.69, "r²SCAN": 1.16}, "phonon_energy_meV": {"HSE06": 36, "DD-r²SCAN": 34, "HISS": 37, "r²SCAN": 34}, "Huang_Rhys_factor": {"HSE06": 34.0, "DD-r²SCAN": 47.0, "HISS": 40.0, "r²SCAN": 27.0}}, {"charge": 1, "net_spin_μB": 0, "structure_in_HSE06": "One C lies between the sites, with 1 O at 1.26 Å, 1 B at 1.60 Å and 1 Si at 1.99 Å. One B lies 0.55 Å from a 4-fold site of Si, with 2 O at 1.33 Å and 1 C at 1.60 Å. A 2-fold site of O is empty, 1.27 Å from the C and 1.90 Å from the B. Those two atoms are 1.60 Å apart.", "relaxation_energy_eV": {"HSE06": 1.9, "DD-r²SCAN": 2.26, "HISS": 2.13, "r²SCAN": 1.66}, "phonon_energy_meV": {"HSE06": 47, "DD-r²SCAN": 45, "HISS": 47, "r²SCAN": 46}, "Huang_Rhys_factor": {"HSE06": 36.0, "DD-r²SCAN": 45.0, "HISS": 41.0, "r²SCAN": 32.0}}], "electron_capture": {"reaction": "B_Si–C_O(+2) + e⁻ → B_Si–C_O(+1)", "centre": "attractive", "energy_released_eV": {"HSE06": 7.61, "DD-r²SCAN": 8.8, "HISS": 8.25, "r²SCAN": 7.07}, "barrier_rests_on_an_extended_curve_in": "r²SCAN", "barrier_on_the_curves_eV": {"HSE06": "over 2.5", "DD-r²SCAN": "over 2.5", "HISS": "over 2.5", "r²SCAN": "over 2.5"}, "Marcus's_barrier_eV": {"HSE06": "over 2.5", "DD-r²SCAN": "over 2.5", "HISS": "over 2.5", "r²SCAN": "over 2.5"}, "emitted_light_eV": {"HSE06": 5.72, "DD-r²SCAN": 6.53, "HISS": 6.13, "r²SCAN": 5.41}, "its_width_at_0_K_eV": {"HSE06": 0.78, "DD-r²SCAN": 0.81, "HISS": 0.81, "r²SCAN": 0.76}, "doubts_on_the_cross_section": "In HSE06 the capture releases over three times its relaxation energy, where one vibration gives far too little, and other routes usually take over. An attractive centre often captures much faster through its hydrogen-like states.", "direct_multiphonon_cross_section_at_300_K_cm²": {"HSE06": "under 1e-24", "DD-r²SCAN": "under 1e-24", "HISS": "under 1e-24", "r²SCAN": "under 1e-24"}, "in_HSE06": {"coupling_eV_per_u½Å": 0.041, "coupling_taken_at": "B_Si–C_O(+2)", "Sommerfeld_factor_at_300_K": 51.0}}, "hole_capture": {"reaction": "B_Si–C_O(+1) + h⁺ → B_Si–C_O(+2)", "centre": "repulsive", "energy_released_eV": {"HSE06": 0.21, "DD-r²SCAN": 1.78, "HISS": 0.72, "r²SCAN": -0.46}, "barrier_on_the_curves_eV": {"DD-r²SCAN": 0.0}, "Marcus's_barrier_eV": {"HSE06": 0.32, "DD-r²SCAN": 0.01, "HISS": 0.19, "r²SCAN": 0.62}, "absorbed_light_that_frees_the_carrier_eV": {"HSE06": 2.1, "DD-r²SCAN": 4.05, "HISS": 2.85, "r²SCAN": 1.2}, "no_cross_section": "No usable electron–phonon coupling was obtained."}, "agreement_between_methods": {"the_level_lies": {"in the gap's lower half": "HSE06, DD-r²SCAN and HISS", "outside the gap": "r²SCAN"}, "the_lower_barrier_on_the_curves_is": {"the hole's": "HSE06, DD-r²SCAN, HISS and r²SCAN"}, "the_electron's_capture_is": {"inverted": "HSE06, DD-r²SCAN, HISS and r²SCAN"}, "the_hole's_capture_is": {"not inverted": "HSE06, DD-r²SCAN, HISS and r²SCAN"}, "range_of_λ_among_the_hybrids_as_percent_of_its_mean": 20}, "atoms_in_HSE06": {"orbital_that_takes_the_carrier": "By Löwdin's projections at x = 0.5 and one k-point, which can make like atoms differ, it has 30% on C1 (mostly p), 22% on O1 (mostly p), 8% on O2 (mostly p), 7% on O5 (mostly p), 7% on B1 (mostly p) and 6% on Si1 (mostly p), and 1% on the half of the atoms that is furthest from the defect.", "bonds_and_near_distances_that_change_most_Å_from_+2_to_+1": ["Si1–C1 2.200 → 1.990", "Si3–O1 1.964 → 1.769", "C1–B1 1.741 → 1.596", "O1–C1 1.190 → 1.264", "Si2–O3 1.677 → 1.640", "O2–B1 1.298 → 1.333"], "columns": "atom | place at x = 0, in Å from the defect's middle | move to x = 1, in Å | moments at x = 0 and 1, in μB | Bader charges likewise", "nearest_atoms": ["C1 | -0.01 -0.37 -0.71 | -0.03 0.02 0.05 | 0.31 0.00 | 0.45 -0.17", "B1 | 0.29 -0.47 1.00 | 0.00 -0.06 -0.11 | 0.10 0.00 | 2.32 2.33", "O1 | 0.29 -1.36 -1.29 | -0.01 0.02 -0.08 | 0.24 0.00 | -1.24 -1.34", "O2 | -0.75 -0.90 1.64 | 0.06 -0.01 0.07 | 0.06 0.00 | -1.61 -1.63", "O3 | 1.57 -0.32 1.18 | 0.02 -0.10 -0.03 | 0.05 0.00 | -1.61 -1.63", "Si1 | -1.16 1.29 -1.58 | 0.12 -0.15 0.07 | 0.09 0.00 | 3.25 3.25", "O4 | -1.75 2.17 -0.42 | 0.05 -0.07 0.01 | 0.01 0.00 | -1.66 -1.67", "O5 | -2.18 0.26 -2.19 | 0.00 0.05 -0.07 | 0.06 0.00 | -1.64 -1.66", "Si2 | 2.73 -0.84 2.27 | -0.02 -0.02 -0.01 | 0.01 0.00 | 3.35 3.35", "Si3 | 1.41 -2.94 -1.64 | -0.12 0.15 0.07 | 0.01 0.00 | 3.32 3.33"]}, "curves_in_HSE06": {"columns": "x | Q in u½Å | the cell's energy in eV above its own minimum, of B_Si–C_O(+2) | of B_Si–C_O(+1). Brackets mark a point that the curve leaves out, as one charge's electrons are changing their state there or before it, and a dash one that wasn't obtained.", "points": ["-1.62 | -4.32 | 2.587 | 8.371", "-1.17 | -3.11 | 1.388 | 6.164", "-0.75 | -2.00 | 0.589 | 4.275", "-0.35 | -0.94 | 0.134 | 2.714", "0.00 | 0.00 | 0.000 | 1.563", "0.25 | 0.66 | 0.069 | 0.914", "0.50 | 1.33 | 0.278 | 0.423", "0.75 | 1.99 | 0.617 | 0.110", "1.00 | 2.66 | (0.993) | 0.000", "1.28 | 3.42 | (1.284) | 0.155", "1.56 | 4.14 | – | 0.615", "1.83 | 4.86 | – | 1.415", "2.10 | 5.59 | – | 2.615"]}, "host_crystal": {"primitive_cell_Å": ["4.9192 0.0000 0.0000", "-2.4596 4.2602 0.0000", "0.0000 0.0000 5.4160"], "supercell_matrix": [[-2, 1, 0], [-2, -3, 0], [2, 1, 2]], "nearest_image_Å": 13, "means_over_directions_in_r²SCAN": {"optical_permittivity": 2.4, "static_permittivity": 4.5, "mean_longitudinal_optical_phonon_meV": 124}, "masses_of_one_band_and_valley_in_HSE06": {"electron": {"density_of_states": 0.49, "harmonic_mean": 0.49}, "hole": {"density_of_states": 4.2, "harmonic_mean": 3.0}}}, "notes_on_the_results": {"notes_with_values_in_HSE06_unless_they_name_another_method": ["This B_Si–C_O(+2) lies 0.08 eV above the lowest that was found at that charge, and so is metastable. The level between the two charges' lowest states is at 0.29 eV from the valence band's edge.", "In B_Si–C_O(+2), C has left its site.", "B_Si–C_O(+2) is never the lowest charge (a negative U), by at least 1.04 eV: +3 and +1 are equal at 1.32 eV from the valence band's edge.", "In B_Si–C_O(+1), C has left its site.", "In r²SCAN the level lies outside the gap, so one of the two charges would give up its carrier to a band.", "A level that involves a strongly relaxed state can depend on the cell. "]}, "run_times": ["HSE06 relaxation and search for lower electronic states in our DFT code, 4 runs (144 atoms): 17 to 111 s each on one H100.", "HSE06 in our DFT code: both charges' relaxations, the points of both curves, and the searches for lower electronic states (144 atoms): 127 s on one H100.", "HSE06 relaxation of the perfect supercell, and band edges in the primitive cell, in our DFT code (144 atoms): 15 s on one H200.", "HSE06 electron–phonon couplings with the band edges in our DFT code (144 atoms): 110 s on one H100.", "DD-r²SCAN in our DFT code: both charges' relaxations, the points of both curves, and the searches for lower electronic states (144 atoms): 217 s on one H100.", "DD-r²SCAN relaxation of the perfect supercell, and band edges in the primitive cell, in our DFT code (144 atoms): 14 s on one H200.", "HISS in our DFT code: both charges' relaxations, the points of both curves, and the searches for lower electronic states (144 atoms): 169 s on one H100.", "HISS relaxation of the perfect supercell, and band edges in the primitive cell, in our DFT code (144 atoms): 24 s on one H200.", "r²SCAN in our DFT code: both charges' relaxations, the points of both curves, and the searches for lower electronic states (144 atoms): 617 s on 32 vCPUs (AMD EPYC 9755).", "r²SCAN relaxation of the perfect supercell, and band edges in the primitive cell, in our DFT code (144 atoms): 10 s on 32 vCPUs (AMD EPYC)."]}